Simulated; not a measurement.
{"series": "Pt(CH3)2(CO)* → Pt(CH3)(CO)* + CH3*, on the clean faces of conductors", "what_changes": "the face", "about": "These values are gathered from the members' own records, and the series may have further members that aren't given here. A pair of members is compared in the methods that have both. The methods disagree on it if two put it in opposite orders, each by more than any stated margin, and it's otherwise too close to tell if one is within that margin. Signs are counted likewise. A percentage is null where the mean size is within the margin. Agreement between methods doesn't show that they're right.", "quantities": [{"quantity": "the reaction's energy, in eV", "methods_and_checks": ["Plane-wave PAW DFT. rev-vdW-DF2 made the structures and vibrations, from starts that learned potentials proposed, and r²SCAN+rVV10, optB88-vdW and RPBE are single points on those structures. optB88-vdW is close kin to rev-vdW-DF2, so their agreement shows little, and RPBE has no dispersion, so it binds large fragments too weakly. A star marks what is adsorbed. Each fragment is alone in its cell on a clean face, where a film that grows is crowded and rough. Energies are electronic, with no zero-point energy unless they say so. Against 9 binding energies of H, O and small molecules on Ru, Rh and Ir, derived from measurements, the mean absolute error was 0.33 eV (29% of the mean size) in rev-vdW-DF2, 0.49 (43%) in r²SCAN+rVV10, 0.33 (29%) in optB88-vdW and 0.29 (25%) in RPBE. In rev-vdW-DF2, all of them were too strong. RPBE's error is mostly that of NH₃ and two alkanes, which it binds too weakly or not at all. In rev-vdW-DF2, 7 differences between them of over 0.2 eV (0.61 on average) were 25% off, and 100% had the right sign. So rev-vdW-DF2 missed our pass mark (0.2 eV and 25%, with differences under 50% off and 85% right in sign). Trends between faces are barely tested. No measured case had a halogen, a precursor or a large ligand, or was on Mo or a compound. In all 26 whole reactions that were checked against tabulated enthalpies (of metal halides, carbonyls and RuO₄), all four methods put the way from the gaseous precursor to the film too far uphill, by a mean 1.6 to 1.9 eV a molecule (47% to 57% of the mean size). Their spread doesn't show this error, and how it's shared among the steps is unknown."], "members": [{"member": "Pt(111)", "rev-vdW-DF2": -0.28, "r²SCAN+rVV10": -0.37, "optB88-vdW": -0.26, "RPBE": -0.22}, {"member": "PtSi(011)", "note": "Pt(CH3)(CO)* has a pose 0.21 eV lower in rev-vdW-DF2 that counts as broken, though its Pt–C distance is only 2.67 Å, so its energy depends on where a bond is taken to end.", "rev-vdW-DF2": -1.58, "r²SCAN+rVV10": -1.77, "optB88-vdW": -1.57, "RPBE": -1.68}], "agreement": {"margin": 0.05, "all methods but RPBE": {"on_each_member's_sign": {"agree": 2, "disagree": 0}, "on_each_pair's_order": {"agree": 1, "disagree": 0}}, "all methods": {"on_each_member's_sign": {"agree": 2, "disagree": 0}, "on_each_pair's_order": {"agree": 1, "disagree": 0}}, "r²SCAN+rVV10 against rev-vdW-DF2": {"on_each_member's_sign": {"agree": 2, "disagree": 0}, "on_each_pair's_order": {"agree": 1, "disagree": 0}, "mean_difference": -0.14, "mean_absolute_difference_as_percent_of_the_mean_size": 15.1, "mean_absolute_difference_in_changes_between_members_as_percent_of_their_mean_size": 7.7}, "optB88-vdW against rev-vdW-DF2": {"on_each_member's_sign": {"agree": 2, "disagree": 0}, "on_each_pair's_order": {"agree": 1, "disagree": 0}, "mean_difference": 0.015, "mean_absolute_difference_as_percent_of_the_mean_size": 1.6, "mean_absolute_difference_in_changes_between_members_as_percent_of_their_mean_size": 0.8}, "RPBE against rev-vdW-DF2": {"on_each_member's_sign": {"agree": 2, "disagree": 0}, "on_each_pair's_order": {"agree": 1, "disagree": 0}, "mean_difference": -0.02, "mean_absolute_difference_as_percent_of_the_mean_size": 8.6, "mean_absolute_difference_in_changes_between_members_as_percent_of_their_mean_size": 12.3}}}, {"quantity": "the barrier, as the rise from the reactants to the highest of them, the top and the products, in eV", "methods_and_checks": ["Plane-wave PAW DFT. rev-vdW-DF2 made the structures and vibrations, from starts that learned potentials proposed, and r²SCAN+rVV10, optB88-vdW and RPBE are single points on those structures. optB88-vdW is close kin to rev-vdW-DF2, so their agreement shows little, and RPBE has no dispersion, so it binds large fragments too weakly. A star marks what is adsorbed. Each fragment is alone in its cell on a clean face, where a film that grows is crowded and rough. Energies are electronic, with no zero-point energy unless they say so. Against 15 barriers of small molecules on Ru, Rh, Ir and NiAl, derived from measurements (three are those of functionals that match molecular beams, one of them RPBE), the mean absolute error was 0.41 eV (46% of the mean size) in rev-vdW-DF2, 0.50 (55%) in r²SCAN+rVV10, 0.35 (39%) in optB88-vdW and 0.16 (18%) in RPBE. On average rev-vdW-DF2 put the 7 from the gas 0.56 eV (77%) too low, the 5 splittings on the surface 0.29 eV (31%) too low and the 3 recombinations 0.28 eV (22%) too high. In rev-vdW-DF2, 29 differences between them of over 0.2 eV (0.87 on average) were 58% off, and 86% had the right sign. So rev-vdW-DF2 missed our pass mark (0.2 eV and 25%, with differences under 50% off and 85% right in sign). RPBE met it. Trends between faces are barely tested. No measured case had a halogen, a precursor or a large ligand, or was on Mo or a silicide. In all 26 whole reactions that were checked against tabulated enthalpies (of metal halides, carbonyls and RuO₄), all four methods put the way from the gaseous precursor to the film too far uphill, by a mean 1.6 to 1.9 eV a molecule (47% to 57% of the mean size). Their spread doesn't show this error, and how it's shared among the steps is unknown."]}]}